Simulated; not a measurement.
{"fragment": "CHNC(CH3)NC", "formula": "C4H4N2", "face": "CoAl(110)", "about": "Part of a network of reactions for the thermal atomic layer deposition of CoAl on itself. The slab was cut from the crystal at rev-vdW-DF2's lattice (a = 2.839 Å), and is 6.2 Å thick, with its lowest 50% of atoms held and Al and Co outermost. It's the face that NiAl and RhAl have lowest in rev-vdW-DF2, and its surface energy is 5% above that of CoAl's own lowest, (210), at the middle of the film's range of chemical potentials. In rev-vdW-DF2's tests of this slab with Cl, CO and an adatom, a finer k-mesh than the energies' moved an energy of adsorption by up to 0.02 eV (0.8%), a wider cell (where the site was the same) by 0.006 eV (0.3%), and more held layers by 0.04 eV (1.9%), where the percentages are of those energies' mean size. The clean slab has no moment in rev-vdW-DF2, but r²SCAN+rVV10 has a magnetic state that is 41 meV an atom lower, which isn't used.", "method": "Plane-wave PAW DFT. rev-vdW-DF2 made the structures and vibrations, from starts that learned potentials proposed, and r²SCAN+rVV10, optB88-vdW and RPBE are single points on those structures. optB88-vdW is close kin to rev-vdW-DF2, so their agreement shows little, and RPBE has no dispersion, so it binds large fragments too weakly. A star marks what is adsorbed. Each fragment is alone in its cell on a clean face, where a film that grows is crowded and rough. Energies are electronic, with no zero-point energy unless they say so. The slab is Al32Co32, with its lowest 32 atoms held, in a cell of 0.91 nm² by 25 Å, with a dipole correction. Its k-mesh is 2×2 shifted for structures and 3×3 shifted for energies, which are extrapolated from a Gaussian smearing of 0.2 eV. Each energy had a search for lower electronic states. rev-vdW-DF2's also tested for a magnet, and the other methods have spin only where it found one. Free molecules and solids were relaxed in rev-vdW-DF2 too, in cells and meshes of their own, and each method has one cutoff for them and the slab. Atoms count as bonded within 1.22 times the sum of their covalent radii plus 0.1 Å, and hollows of different stacking aren't told apart. Wavenumbers are with the slab held still, so by the reduced mass the stretch of a bond to one of its atoms is too low, by up to about half where that atom is much the lighter.", "search": "The learned potential PET-MAD relaxed 112 starts, which were made by docking it at random sites. It then tried 96 changes to the lowest. Another learned potential relaxed 144 more starts. DFT relaxed 5 of the proposed structures.", "known_errors": ["Against 9 binding energies of H, O and small molecules on Ru, Rh and Ir, derived from measurements, the mean absolute error was 0.33 eV (29% of the mean size) in rev-vdW-DF2, 0.49 (43%) in r²SCAN+rVV10, 0.33 (29%) in optB88-vdW and 0.29 (25%) in RPBE. In rev-vdW-DF2, all of them were too strong. RPBE's error is mostly that of NH₃ and two alkanes, which it binds too weakly or not at all. In rev-vdW-DF2, 7 differences between them of over 0.2 eV (0.61 on average) were 25% off, and 100% had the right sign. So rev-vdW-DF2 missed our pass mark (0.2 eV and 25%, with differences under 50% off and 85% right in sign). Trends between faces are barely tested. No measured case had a halogen, a precursor or a large ligand, or was on Mo or a compound.", "A random 75 early fragments were searched again, about three times as hard and from another seed. In rev-vdW-DF2 that found a state over 0.1 eV lower (3% of a mean formation energy) in 6 of them, by at most 0.8 eV. The larger ones among them had had about 50 to 65 starts on PET-MAD, where later ones have 112."], "first_starts_that_became_something_else_on_PET-MAD": {"CNC(CH3)NC* + H*": 15, "cyclo[C(CH3)N(CH)CN]*": 1, "cyclo[C(CH3)NCCHN]*": 1}, "formation_energy_eV": {"reaction": "4 CH4(g) + 2 NH3(g) → CHNC(CH3)NC* + 9 H2(g)", "rev-vdW-DF2": 4.71, "r²SCAN+rVV10": 5.26, "optB88-vdW": 4.73, "RPBE": 6.51, "range": "1.80 eV, 34% of their mean size (0.55 eV without RPBE)", "signs": "agree"}, "in_rev-vdW-DF2": {"bonded": "C to 2 Al and 2 Co; N to 1 Co; C to 1 Co", "bonds_to_the_slab_Å": {"C1–Co(s)": [1.77, 2.01], "C1–Al(s)": [2.44, 2.45], "N8–Co(s)": [1.92], "C9–Co(s)": [1.83]}, "own_bonds_Å": {"C1–N2": 1.33, "N2–C3": 1.33, "C3–C4": 1.49, "C3–N8": 1.37, "N8–C9": 1.36}, "bader_charge_e": -1.26, "bader_charges_e": {"C1": -0.2, "N2": -1.16, "C3": 0.95, "C4": 0.03, "N8": -1.2, "C9": 0.18}, "work_function_eV": {"clean": 5.0, "with_it": 4.18}, "d_band_centre_of_the_bonded_atoms_when_clean_eV": -0.72, "largest_move_of_a_slab_atom_Å": 0.18, "wavenumbers_cm-1": "39 107 120 144 178 254 258 327 409 420 531 575 668 704 772 858 974 1010 1211 1217 1245 1331 1360 1403 1426 1455 2936 2947 2993 3065", "poses_and_their_eV_above_it_on_the_structures_mesh": [["C to 2 Al and 2 Co; N to 1 Co; C to 1 Co", 0.0], ["C to 1 Al and 2 Co; N to 1 Al and 1 Co; C to 2 Co", 0.03], ["C to 1 Al and 2 Co (×2); N to 1 Al", 0.12], ["C to 1 Al and 1 Co; N to 1 Al and 1 Co; C to 1 Al and 2 Co", 0.14]], "structure_Å": "C1 0.00 0.00 1.22; N2 -0.18 -0.25 2.51; C3 -0.92 -1.31 2.80; C4 -1.22 -1.74 4.20; H5 -0.82 -2.75 4.39; H6 -2.30 -1.78 4.38; H7 -0.75 -1.04 4.89; N8 -1.40 -1.99 1.70; C9 -2.19 -3.10 1.64; H10 -2.50 -3.54 2.60; Al(s) -1.82 1.06 -0.02; Al(s) 1.60 -1.36 -0.02; Co(s) 0.66 0.93 -0.14; Co(s) -0.92 -1.29 -0.02; Co(s) -2.54 -3.59 -0.09"}, "run_times": ["a search for a fragment's poses with the learned potential PET-MAD (74 atoms): 565 s on 16 vCPUs (AMD EPYC).", "relaxations with a learned potential, and not DFT (74 atoms): 33 s on one shared H100.", "rev-vdW-DF2 relaxation of a slab, 6 runs (64 to 74 atoms): 17 to 207 s each on 16 vCPUs (AMD EPYC, Intel Xeon).", "rev-vdW-DF2 single point on a slab, with a search for lower electronic states, 4 runs (64 to 74 atoms): 11 to 377 s each on 16 vCPUs (AMD EPYC).", "r²SCAN+rVV10 single point on a slab, with a search for lower electronic states, 2 runs (64 to 74 atoms): 66 to 216 s each on 16 vCPUs (AMD EPYC, Intel Xeon).", "optB88-vdW single point on a slab, with a search for lower electronic states, 2 runs (64 to 74 atoms): 23 to 136 s each on 16 vCPUs (AMD EPYC, Intel Xeon).", "RPBE single point on a slab, with a search for lower electronic states, 2 runs (64 to 74 atoms): 18 to 28 s each on 16 vCPUs (AMD EPYC).", "rev-vdW-DF2 force constants of an adsorbate by finite differences in the DFT code, 2 runs (74 atoms): 275 to 658 s each on 16 vCPUs (AMD EPYC, Intel Xeon)."]}